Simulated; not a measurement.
{"formula": "Ce2N2Se", "space_group": "P-3m1", "property": "shifts of the vibrations at Γ with pressure", "method": {"name": "harmonic modes at Γ, from force constants by perturbation theory in r²SCAN, in cells with 2% less and more volume, with the shape and atoms relaxed", "program": "The DFT code, with our own scripts for the modes and their slopes", "known_error": "In our tests on 14 insulators without moments, half of 62 measured slopes, all under 10 cm⁻¹ per GPa, were met within 0.4, and nine in ten within 1.1."}, "notes": ["A Grüneisen parameter is −d ln ν/d ln V, and a slope is that times the frequency over the bulk modulus, both at zero pressure and 0 K.", "In our tests, two codes' Grüneisen parameters differed by up to 0.15 for lines above 170 cm⁻¹, and mostly by up to 0.4 for those from 90 to 150, and none under 90 was compared. For a line near 90 cm⁻¹ that pressure softens fast, they were −5.9 and −4.4.", "Polar modes are taken at their transverse frequencies.", "The remaining notes are on the crystal's structure and ground state.", "The gap in r²SCAN is typically 20 to 30% too narrow, by our tests."], "values": {"highest_mode_slope_cm-1_per_GPa": 1.2, "highest_mode_gruneisen_parameter": 0.28, "least_gruneisen_parameter_of_modes_from_50_cm-1": 0.28, "modes": [{"frequency_cm-1": 117, "symmetry": "Eg", "allowed_in": "Raman", "gruneisen_parameter": 1.5, "slope_cm-1_per_GPa": 1.6, "kinetic_energy_and_motion": "Ce 100%"}, {"frequency_cm-1": 128, "symmetry": "Eu", "allowed_in": "infrared", "gruneisen_parameter": 2.6, "slope_cm-1_per_GPa": 2.9, "kinetic_energy_and_motion": "Se 79%, Ce 20%"}, {"frequency_cm-1": 152, "symmetry": "A2u", "allowed_in": "infrared", "gruneisen_parameter": 3.1, "slope_cm-1_per_GPa": 4.2, "kinetic_energy_and_motion": "Se 77%, Ce 23%"}, {"frequency_cm-1": 209, "symmetry": "A1g", "allowed_in": "Raman", "gruneisen_parameter": 0.88, "slope_cm-1_per_GPa": 1.6, "kinetic_energy_and_motion": "Ce 97%"}, {"frequency_cm-1": 313, "symmetry": "Eu", "allowed_in": "infrared", "gruneisen_parameter": 1.88, "slope_cm-1_per_GPa": 5.2, "kinetic_energy_and_motion": "N 92%; stretches Ce–N"}, {"frequency_cm-1": 380, "symmetry": "Eg", "allowed_in": "Raman", "gruneisen_parameter": 1.29, "slope_cm-1_per_GPa": 4.3, "kinetic_energy_and_motion": "N 100%; stretches Ce–N"}, {"frequency_cm-1": 445, "symmetry": "A1g", "allowed_in": "Raman", "gruneisen_parameter": 0.69, "slope_cm-1_per_GPa": 2.7, "kinetic_energy_and_motion": "N 97%; stretches Ce–N"}, {"frequency_cm-1": 468, "symmetry": "A2u", "allowed_in": "infrared", "gruneisen_parameter": 0.28, "slope_cm-1_per_GPa": 1.2, "kinetic_energy_and_motion": "N 93%; stretches Ce–N"}], "bulk_modulus_GPa": 113, "percent_change_of_axes_for_1_percent_of_volume": {"a": 0.33, "c": 0.35}}, "structure": {"cell": {"a": 3.929, "c": 6.984}, "sites": [["Ce", "2d", "1/3", "2/3", 0.2972], ["N", "2d", "1/3", "2/3", 0.6239], ["Se", "1a", 0, 0, 0]], "relaxed_in": "r²SCAN", "starting_structure": "a calculated one from the Materials Project"}, "ground_state": {"method": "r²SCAN", "program": "dft", "energy_above_hull_meV_per_atom": 0, "magnetic_order": "none"}, "notes_on_the_results": {"notes": ["A separate calculation of its harmonic spectrum, by frozen waves, found no imaginary mode at its own wavevectors."]}, "run_times": {"this_property": ["r²SCAN relaxation in a fixed cell, 5 runs (5 atoms, 450 k-points): from 16 s (1 step) to 39 s (5 steps) on 4 vCPUs (AMD EPYC), summing to 2.3 min.", "r²SCAN DFPT Γ-point phonons with their ground state, 3 runs (5 atoms, 288 k-points): 30 to 65 s each on 16 vCPUs, summing to 2.6 min.", "Together these used 50 vCPU-minutes."]}}